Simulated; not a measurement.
{"formula": "Li8InO6", "space_group": "R-3", "property": "relaxed structure and formation energy", "method": {"name": "r²SCAN", "program": "dft", "known_error": "On oxides and halides in our tests, it missed measured formation enthalpies by 0.07 eV per atom and volumes by 1% on average. Its competing phases and elements may have used any of our builds. Put on one zero, their energies agreed within 0.13 meV per atom in nine of ten, but about one magnetic run in fifty ended in another state."}, "notes": ["A learned potential took the relaxation's first steps, and DFT finished it. No distortion of lower symmetry was looked for, except any that an order of spins or orbitals brings, so the crystal may be unstable against one.", "The hull is built from a list of measured and predicted phases of these elements, in the same method. Most of those were relaxed by a learned potential and then loosely by DFT, which in a few left the potential's cell as it was.", "The states at the Fermi level are averaged over about 0.1 eV.", "A label such as Li1 counts that element's sites, in the structure's order.", "The formation energy is relative to bcc Li, tetragonal In and O₂ molecules.", "Our list of phases has no other structure of this formula, so none was compared."], "caution": "Some of these results are doubtful; see the notes after them.", "structure": {"cell": {"a": 5.475, "c": 15.5}, "sites": [["Li", "6c", 0, 0, 0.3454], ["Li", "18f", 0.0169, 0.3655, 0.8795], ["In", "3a", 0, 0, 0], ["O", "18f", 0.0086, 0.3548, 0.7502]], "relaxed_in": "r²SCAN", "before_relaxation": {"source": "a calculated one from the Open Quantum Materials Database", "space_group": "R-3", "cell": {"a": 5.502, "c": 15.534}, "sites": [["Li", "6c", 0, 0, 0.3423], ["Li", "18f", 0.0143, 0.3627, 0.8794], ["In", "3a", 0, 0, 0], ["O", "18f", 0.0073, 0.3504, 0.75]]}}, "values": {"formation_energy_eV_per_atom": -1.854, "energy_above_hull_meV_per_atom": 59, "cohesive_energy_eV_per_atom": 3.99, "band_gap_eV": 0.0, "states_at_fermi_level_per_eV_per_atom": 0.46, "unenhanced_sommerfeld_coefficient_mJ_per_K2_per_mol_of_atoms": 1.1, "density_g_per_cm3": 3.3, "volume_Å3_per_atom": 8.94, "magnetic_order": "ferromagnetic", "kind_of_order_is_decided_in_this_method": false, "net_moment_μB_per_formula_unit": 1.0, "dimensions_of_bonding": 3, "is_polar": false, "nearest_neighbours_Å": {"Li–O": 1.87, "In–O": 2.17}, "neighbours": {"Li1": "6 O (3 at 2.13 and 3 at 2.43 Å) [LiO₆ octahedron, uneven bonds, angles 86 to 95°]", "Li2": "4 O at 1.87 to 2.00 Å [LiO₄ tetrahedron, angles 102 to 122°]", "In": "6 O at 2.17 Å [InO₆ octahedron]", "O": "6 Li (5 at 1.87 to 2.13 and 1 at 2.43 Å) and 1 In at 2.17 Å"}, "shortest_distances_of_other_pairs_Å": {"Li–Li": 2.33, "Li–In": 2.7}, "lowest_mixture_of_other_formulas": [{"formula": "Li2O", "space_group": "Fm-3m", "share_of_atoms": 0.6, "formation_energy_eV_per_atom": -1.982, "structure_is_from": "the Materials Project"}, {"formula": "LiInO2", "space_group": "I4_1/amd", "share_of_atoms": 0.267, "formation_energy_eV_per_atom": -1.95, "structure_is_from": "the Materials Project"}, {"formula": "Li2O2", "space_group": "P6_3/mmc", "share_of_atoms": 0.133, "formation_energy_eV_per_atom": -1.528, "structure_is_from": "the Materials Project"}], "energy_above_that_mixture_meV_per_atom": 59}, "notes_on_the_results": {"notes": ["A rougher run with slight opposed spins ended close enough in energy to parallel spins that those may not be the lowest, so the kind of order isn't decided.", "Through its 6 O, Li1 shares edges with 9 Li and 3 In, and corners with 12 Li (Li–O–Li 122 to 163°). Through its 4 O, Li2 shares edges with 5 Li and 1 In, and corners with 10 Li (Li–O–Li 101 to 163°) and 2 In. Through its 6 O, In shares edges with 12 Li, and corners with 12 Li.", "The relaxed crystal is itself among the listed phases, one from OQMD.", "DFT often gives a metal weak moments that the real one lacks, so this one's may not be real.", "Its Fermi level lies about 0.2 eV below a gap of about 4.9 eV, with 1 hole between them for every 15 atoms. The crystal's carriers and moments are those of holes in its anions' p bands. A functional without exact exchange spreads such holes too far, and so can a hybrid on the same symmetric structure. A real crystal would probably trap them, on single anions or in bonds between two, and not be a magnetic metal."]}, "run_times": {"relaxation_and_ground_state": ["The learned potential PET-MAD, first guess at the structure, which DFT may not use (15 atoms): 19 s on 4 vCPUs (Intel Xeon).", "r²SCAN single point, 14 runs (15 atoms): from 5 s (81 k-points, spin-polarised) to 2.5 min (7×7×7 k-mesh, spin-polarised, light settings) on 4 vCPUs, summing to 11 min.", "r²SCAN single point (30 atoms, 196 k-points, spin-polarised, light settings): 3 s on one H100 GPU.", "r²SCAN single point, 2 runs (30 atoms, spin-polarised, light settings): 10 s (196 k-points) and 23 s (256 k-points) on 16 vCPUs.", "r²SCAN relaxation (15 atoms, 320 k-points, spin-polarised, 5 steps): 36 s on 4 vCPUs (Intel Xeon Platinum 8375C).", "r²SCAN single point with band energies, 2 runs (15 atoms, 9×9×9 k-mesh, spin-polarised): 12 s (bands at 36 k-points) and 21 s (bands at 294 k-points) on 16 vCPUs.", "Together these used 65 vCPU-minutes and 3 s of an H100."]}}